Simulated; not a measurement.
{"formula": "FeCo3", "space_group": "P4/nmm", "property": "magnetic moments under pressure", "method": {"name": "r²SCAN, from cells of slightly less and more volume with the shape and atoms relaxed, at 0 K", "program": "dft", "known_error": "In our tests of r²SCAN on three strongly magnetic metals, the net moment's fall with pressure was within 12% of the measured one in two of them, but three times too small in YFe₂, and in 29 crystals whose d ln m/d ln V was 1 or more, another meta-GGA found no magnetic order in half, and typically differed by a factor of two in the rest."}, "notes": ["The remaining notes are on the crystal's structure and ground state.", "r²SCAN puts the magnetic metals Cr, Fe and Co too low in energy beside many of their compounds, so one that has been made can seem unstable, most of all where that element is among its competing phases.", "r²SCAN can give a metal moments that are too large, or that the real one lacks, and can choose the wrong order."], "structure": {"origin_choice": 2, "cell": {"a": 2.813, "c": 11.301}, "sites": [["Fe", "2c", 0.25, 0.25, 0.1879], ["Co", "2c", 0.25, 0.25, 0.4399], ["Co", "2c", 0.25, 0.25, 0.6863], ["Co", "2c", 0.25, 0.25, 0.9364]], "relaxed_in": "r²SCAN", "starting_structure": "a calculated one from the Alexandria database"}, "values": {"log_moment_slope_with_log_volume": 0.41, "hydrostatic_bulk_modulus_GPa": 202}, "ground_state": {"method": "r²SCAN", "program": "dft", "energy_above_hull_meV_per_atom": 6, "magnetic_order": "ferromagnetic"}, "notes_on_the_results": {"notes": ["With 2% less and more volume (steps of 0.02 in ln V), and the shape and atoms relaxed, in the same magnetic order, the pressure changes by +4.23 and −3.86 GPa, which is a bulk modulus of 202 GPa. Each 1% of volume changes a by 0.34% and c by 0.32%.", "The integral of the spin density's size, which is 2.40 μB per atom, changes by −0.84% when squeezed and by +0.79% when stretched, so d ln m/d ln V is 0.41. The net moment changes by −0.058 and +0.053 μB per formula unit."]}, "run_times": {"this_property": ["r²SCAN relaxation in a fixed cell, 7 runs (8 atoms, 972 k-points, spin-polarised): from 12 s (1 step) to 22 s (3 steps) on 16 vCPUs (AMD EPYC), summing to 1.9 min."]}}